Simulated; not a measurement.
{"material": "Cm ScAl₃N₄(010) on Fm-3m Al(111)", "what": "A dielectric film's permittivity, and the inverse capacitance of its ideal interface, calculated in r²SCAN+rVV10", "check_against_measurements": "The interface capacitance from this method failed its check against measurements, so it is only an ideal, abrupt interface's and shouldn't be taken for a real device's. On six measured capacitors it did worse than guessing, being about 60 m²/F too low for two of amorphous Al₂O₃, for which sapphire stood in, and from 7 too low to 9 too high for the others. The permittivities were far better than guessing, but also missed the bars that were set beforehand: the static one through a few crystals with soft modes, and the electronic one narrowly.", "cell": {"method": "Both lattices are from r²SCAN+rVV10 in VASP, and the electrode is strained to fit the film. This is the pair's smallest fit, whose faces needn't be those that would grow. The learned potential PET-MAD, with D3's dispersion, relaxed 32 placings and chose the endings and how the two lie. r²SCAN+rVV10 in our DFT code then relaxed the stack to 0.01 eV/Å, within any symmetry that it nearly had, and with the electrode's last 3 Å held where that potential left it. The DFT runs have no spin. It wasn't searched for unstable modes, and nothing tests whether the two would react.", "film": {"bulk_lattice_lengths_A": [11.554, 3.202, 5.592], "atoms": 112, "thickness_between_outer_atoms_A": 21.2, "plane_at_the_interface_before_relaxing": "1 Sc and 3 Al and 4 N"}, "electrode": {"bulk_lattice_lengths_A": [3.978, 3.978, 3.978], "atoms": 40, "thickness_between_outer_atoms_A": 9.6, "plane_at_the_interface_before_relaxing": "8 Al", "strain_in_the_plane": "+3.8% and −0.6%"}, "shortest_distance_across": "1.90 Å, from the electrode's Al to the film's N"}, "warnings": ["The film is one ordered cell that stands in for an alloy, and its face is named on that cell's axes."], "definitions": "The permittivity is along the film's normal. For a film of thickness t, 1/C per area is t/(ε ε₀) plus this one interface's inverse capacitance, and a capacitor's other interface adds its own. t counts from where the film would begin if all its atoms had the density of its middle, and each Å by which that plane is moved into the film adds 11.29/ε m²/F. A negative value only means that the film acts thinner than t. The added oxide thickness is the same quantity in Å of SiO₂. The electrode's imperfect screening is included. A small part of that, the Fermi level's rise within its bands, was worked out from its levels outside the program. Here t counts from 1.01 Å above the electrode's highest atom. Our DFT code's own output counts t from the input's dielectric_boundary, midway between the two sides, and lacks that small part, so it prints another value.", "with_relaxed_ions": {"method": "r²SCAN+rVV10, on 5×3 k-points with 0.15 eV of Gaussian smearing. A charged sheet over the film draws in 3×10¹² electrons per cm², and the values come from a straight line through the potential's change in the film. The ions relax in its field, at 0 K, with the film free along its normal and in shear but clamped in its plane. Constant forces cancel those that the first relaxation left.", "program": "Our DFT code (PAW, 500 eV)", "known_error": "The permittivity was a median of 4% from measurements at room temperature, on 39 crystals, but four of the five measured above 30 came out 18 to 110% too high. The inverse capacitance failed its check, and in trials on about 40 stacks a thicker film, a tighter relaxation or an electrode's finer k-mesh moved it by up to 0.8 m²/F, but for one that then fell into another structure.", "errors_from_the_lines_bend_and_any_leak_alone": {"permittivity": 0.02, "inverse_capacitance_m2_per_F": 0.03}, "static_permittivity": 9.18, "inverse_interface_capacitance_m2_per_F": -0.2, "added_oxide_thickness_A": -0.1}, "with_frozen_ions": {"method": "r²SCAN+rVV10, on 5×3 k-points with 0.15 eV of Gaussian smearing. A charged sheet over the film draws in 3×10¹² electrons per cm², and the values come from a straight line through the potential's change in the film. The ions are frozen.", "program": "Our DFT code (PAW, 500 eV)", "known_error": "The permittivity was 5% too high on average, against 36 measured crystals. This inverse capacitance wasn't compared with measurements. A k-mesh twice as fine moved it by up to 0.3 m²/F on ten electrodes. VASP repeated it within 0.5 on five of the six stacks that had a value in both codes.", "errors_from_the_lines_bend_and_any_leak_alone": {"permittivity": 0.009, "inverse_capacitance_m2_per_F": 0.05}, "electronic_permittivity": 4.81, "inverse_interface_capacitance_m2_per_F": -0.4, "added_oxide_thickness_A": -0.2}, "bulk_crystal": {"method": "The dielectric response of the film's bulk crystal in r²SCAN+rVV10, along the film's normal, at 0 K and in a fixed cell", "program": "our DFT code", "known_error": "Against measurements, the electronic value was 5% too high on average (41 crystals). The static one was a median of 5% off (43), but up to 60% too high where a mode is soft, and over three times too high in rutile.", "pressure_at_this_lattice_GPa": -0.2, "static_permittivity": 9.08, "electronic_permittivity": 4.82}, "structure": {"about": "As relaxed above. The first 112 atoms are the film's.", "cell_in_the_plane_A": [[5.592, 0.0], [0.0, 10.111]], "symbols": "Sc Al Al Al N N N N Sc Al Al Al N N N N Sc Al Al Al N N N N Sc Al Al Al N N N N Sc Al Al Al N N N N Sc Al Al Al N N N N Sc Al Al Al N N N N Sc Al Al Al N N N N Sc Al Al Al N N N N Sc Al Al Al N N N N Sc Al Al Al N N N N Sc Al Al Al N N N N Sc Al Al Al N N N N Sc Al Al Al N N N N Al Al Al Al Al Al Al Al Al Al Al Al Al Al Al Al Al Al Al Al Al Al Al Al Al Al Al Al Al Al Al Al Al Al Al Al Al Al Al Al", "positions_A": "2.69 5.03 38.43; 4.47 2.74 37.82; 3.00 0.15 37.98; 4.41 7.68 37.92; 4.61 4.51 38.11; 2.85 1.95 38.05; 4.54 9.42 38.36; 2.78 6.95 38.02; 0.03 10.09 36.77; 1.87 7.64 36.58; 5.58 5.13 36.64; 1.83 2.58 36.60; 2.00 9.55 36.60; 0.00 7.09 36.58; 1.71 4.44 36.75; 0.00 2.05 36.53; 2.79 5.08 35.13; 4.70 2.65 34.93; 2.84 0.08 35.00; 4.64 7.64 34.97; 4.79 4.55 34.99; 2.83 2.05 34.98; 4.58 9.52 35.09; 2.79 7.15 34.96; 0.02 10.14 33.46; 1.91 7.71 33.38; 0.05 5.15 33.41; 1.87 2.60 33.40; 2.01 9.62 33.40; 0.04 7.12 33.40; 1.79 4.48 33.47; 0.02 2.10 33.37; 2.82 5.10 31.85; 4.72 2.67 31.79; 2.85 0.11 31.81; 4.67 7.65 31.80; 4.82 4.58 31.80; 2.85 2.07 31.80; 4.58 9.53 31.84; 2.82 7.17 31.79; 0.03 10.16 30.23; 1.93 7.73 30.20; 0.06 5.17 30.21; 1.88 2.61 30.20; 2.02 9.64 30.21; 0.06 7.13 30.21; 1.79 4.48 30.23; 0.03 2.13 30.20; 2.83 5.11 28.61; 4.73 2.68 28.60; 2.86 0.11 28.61; 4.68 7.66 28.61; 4.82 4.59 28.61; 2.86 2.08 28.60; 4.58 9.53 28.62; 2.82 7.18 28.61; 0.03 10.17 27.01; 1.93 7.74 27.01; 0.07 5.17 27.01; 1.89 2.61 27.00; 2.02 9.64 27.01; 0.06 7.13 27.01; 1.79 4.48 27.00; 0.03 2.13 27.00; 2.83 5.11 25.39; 4.73 2.68 25.41; 2.86 0.12 25.41; 4.68 7.66 25.42; 4.82 4.59 25.41; 2.86 2.08 25.40; 4.58 9.54 25.41; 2.83 7.18 25.42; 0.03 10.16 23.80; 1.93 7.73 23.83; 0.06 5.17 23.81; 1.88 2.61 23.80; 2.02 9.64 23.82; 0.06 7.13 23.82; 1.79 4.48 23.78; 0.03 2.13 23.81; 2.82 5.10 22.15; 4.72 2.67 22.21; 2.85 0.11 22.22; 4.67 7.66 22.23; 4.82 4.58 22.21; 2.85 2.08 22.20; 4.57 9.53 22.20; 2.82 7.17 22.24; 5.59 0.04 20.58; 1.92 7.72 20.66; 0.05 5.15 20.61; 1.87 2.61 20.61; 1.99 9.62 20.64; 0.05 7.11 20.64; 1.79 4.48 20.52; 5.61 2.12 20.61; 2.79 5.06 18.84; 4.71 2.64 19.00; 2.79 0.11 19.03; 4.66 7.64 19.07; 4.77 4.54 19.04; 2.85 2.06 19.02; 4.49 9.50 19.00; 2.84 7.12 19.09; 5.45 10.03 17.34; 1.91 7.72 17.59; -0.01 5.19 17.49; 1.83 2.56 17.48; 1.87 9.59 17.52; 0.12 7.10 17.55; 1.67 4.43 17.24; 0.05 1.98 17.48; 2.93 8.72 6.00; 2.93 7.05 8.30; 4.33 7.91 10.56; 2.93 8.78 12.85; 2.88 7.13 15.11; 1.53 1.13 6.00; 1.53 9.58 8.30; 2.90 0.34 10.58; 1.42 1.06 13.01; 2.08 9.70 15.59; 0.14 8.72 6.00; 0.14 7.05 8.30; 1.57 7.88 10.53; 0.22 8.64 12.73; 5.60 7.25 15.58; 4.33 1.13 6.00; 4.33 9.58 8.30; 0.12 0.35 10.56; 4.26 1.32 12.76; 4.64 9.73 14.76; 2.93 3.66 6.00; 2.93 1.99 8.30; 4.33 2.91 10.56; 2.94 3.79 12.87; 2.88 2.12 15.04; 1.53 6.19 6.00; 1.53 4.52 8.30; 2.93 5.40 10.58; 1.49 6.20 12.95; 1.65 4.61 15.35; 0.14 3.66 6.00; 0.14 1.99 8.30; 1.54 2.84 10.62; 0.20 3.66 12.99; 5.54 2.17 15.53; 4.33 6.19 6.00; 4.33 4.52 8.30; 0.14 5.37 10.60; 4.33 6.28 12.88; 4.39 4.69 15.13"}, "run_times": ["structure search with the learned potential PET-MAD and D3 (152 atoms): 435 s on 16 vCPUs (AMD EPYC).", "r²SCAN+rVV10 relaxation of the stack in our DFT code (152 atoms): 138 s on 32 vCPUs (AMD EPYC).", "r²SCAN+rVV10 gating of the stack with frozen ions in our DFT code (152 atoms): 634 s on 16 vCPUs (AMD EPYC).", "r²SCAN+rVV10 gating of the stack with relaxed ions in our DFT code (152 atoms): 1,133 s on 32 vCPUs (AMD EPYC).", "r²SCAN+rVV10 dielectric response of the bulk crystal in our DFT code (8 atoms): 58 s on 16 vCPUs (AMD EPYC)."]}